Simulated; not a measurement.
{"material": "amorphous SiO₂/largely crystalline HfO₂ with an oxide layer of 75% B and 25% Ag", "family": "dipole layers between amorphous silica and largely crystalline hafnia", "design": {"dopant": "Ag", "codopant": "B", "share": 75}, "added_cations_1e14_per_cm2": {"Ag": 1.81, "B": 5.44}, "method": "Learned potentials made this structure. NEP89 quenched the two films, and PET-MAD relaxed them, and then, with every mass set to 25 u, melted the middle of the stack at 5000 K, held it at 3200 K for 4.5 ps, cooled it to 1400 K in 9 ps and then to 100 K, and relaxed it. r²SCAN at 500 eV (PAW, Γ point, dipole correction) then relaxed it for up to 12 steps, towards 0.12 eV/Å. Atoms tagged 0 stayed where the potentials put them, and those tagged 2 moved as one body. The undoped stacks' and crystalline oxides' values were calculated beforehand in the DFT code, with the same PAW files. A threshold shift is the vacuum step of a blank, which is the same stack with a layer of HfO₂, less this stack's.", "check_against_measurements": "This method missed its check: for six elements, differences between mean shifts were 0.32 V off, where 0.25 was allowed and predicting no change gives 0.44. That supports a large change's direction, and not its size. The other quantities are unchecked. No measured shift was compared for Ag. No measured shift was compared for B.", "limits": "There is no silicon channel, gate metal or fixed charge, and the layer was put at the interface by hand. The potentials have no explicit long-range electrostatics. PET-MAD's energies favour large dipoles more than r²SCAN's do, so it probably exaggerates differences between layers. The slab's free faces can set its gap. The melt's height is fixed by an assumed volume for each oxide, which the added thickness mostly repeats.", "note": "This is one small glass. Its step scatters from glass to glass by 0.6 to 1.2 V, depending on the layer, so only the mean of many is a prediction. A state's shares are as the DFT code divides it among the atoms, and another division would give other shares.", "zero_of_the_shifts": "The blank only adds HfO₂ to HfO₂, which should shift nothing, yet its vacuum step lies 0.26 ± 0.05 V from that of the stack with no layer, for an unknown cause. So the zero of these shifts is unsure by about that much, and those from the blank were mostly more negative than the measured ones.", "threshold_shift_of_all_cells_V": {"mean": -0.613, "standard_error": 0.095, "cells": 127, "mean_from_the_stack_with_no_layer": -0.352}, "r2SCAN": {"vacuum_step_hafnia_less_silica_eV": -0.88, "slab_gap_eV": 3.727, "highest_filled_state_shares": {"Si": 0.0, "O": 0.39, "Hf": 0.02, "B": 0.01, "Ag": 0.58}, "lowest_empty_state_shares": {"Si": 0.02, "O": 0.4, "Hf": 0.06, "B": 0.03, "Ag": 0.5}, "threshold_shift_V": -0.725, "largest_force_left_eV_per_angstrom": 0.222, "dopants": {"Ag": {"effective_coordination_number": 4.1, "oxygen_bond_angstrom": 2.462, "share_of_its_oxygens_on_Si": 0.11, "share_of_its_oxygens_on_Hf": 0.78}, "B": {"effective_coordination_number": 2.95, "oxygen_bond_angstrom": 1.37, "share_of_its_oxygens_on_Si": 0.27, "share_of_its_oxygens_on_Hf": 0.53}}, "Si_O_Si_bridges": 46, "oxygens_on_one_Si": 4, "O_O_bonds": 0}, "structure_from_the_learned_potentials": {"cell_angstrom": [10.5, 10.5, 29.0], "elements": "Si Si O O Si O O Si O Si Si Si O O O O Si Si O O O O Si O O O O O Si O Si O O O O O Si O Si O Si O O O O O O O O O Si O Si Si Si Si O Si O O O O O Si Si O O O O O O Si O Hf O Hf O O O O O O O O O Hf O Hf Hf O O O O O O Hf Hf O Hf Hf O O O O O O Hf Hf O Hf Hf Hf O O Hf O Hf O O Hf O Hf O O Hf Hf O Hf O O O O O O Hf O O O O Hf O Hf O O O O B B B B Ag O O Ag O B B O O O O O", "tags": "011000010001101000101101010110100101011010111000000101110001111011010101222121111121211212211212111121122221112122212222222212112221112211221111111111111111111111", "positions_angstrom": [[4.136, 7.156, 6.452], [7.736, 0.535, 11.539], [7.852, 2.011, 10.873], [8.192, 3.64, 8.77], [0.783, 10.255, 6.104], [3.46, 0.611, 9.136], [5.888, 6.121, 8.67], [4.162, 6.434, 11.731], [10.328, 5.417, 8.049], [1.398, 2.364, 6.597], [1.23, 7.497, 6.023], [7.102, 6.978, 12.9], [8.771, 9.88, 11.079], [1.045, 3.868, 6.173], [2.63, 2.858, 10.21], [9.166, 0.664, 8.969], [3.33, 0.616, 7.528], [4.938, 7.411, 9.067], [5.533, 6.492, 12.653], [4.761, 0.127, 6.989], [5.547, 1.844, 13.24], [8.22, 5.881, 13.334], [5.347, 4.935, 7.648], [3.54, 0.862, 11.699], [4.253, 4.158, 8.558], [7.019, 7.956, 14.195], [7.31, 9.97, 7.205], [1.3, 6.507, 10.039], [9.188, 8.312, 10.979], [4.71, 5.647, 6.333], [8.665, 3.258, 10.263], [0.608, 2.029, 7.978], [0.932, 1.259, 5.468], [1.137, 0.655, 10.255], [3.703, 7.352, 8.011], [3.998, 4.956, 11.114], [5.804, 9.42, 7.273], [5.152, 2.656, 10.692], [9.382, 4.99, 12.607], [8.168, 1.87, 6.823], [0.038, 1.467, 9.369], [9.794, 10.191, 6.7], [7.966, 0.799, 13.127], [6.149, 0.215, 11.295], [2.666, 6.866, 12.308], [0.265, 6.257, 5.58], [1.03, 7.616, 7.652], [5.348, 8.243, 6.205], [2.071, 10.156, 7.122], [5.714, 8.797, 8.777], [7.937, 3.423, 7.197], [10.198, 2.763, 10.251], [8.584, 0.428, 7.447], [2.656, 1.231, 10.382], [4.028, 3.692, 10.111], [1.159, 6.819, 11.635], [6.418, 3.913, 7.02], [10.377, 4.962, 6.486], [2.784, 7.264, 5.595], [4.439, 7.504, 10.568], [0.119, 8.1, 11.787], [8.644, 4.536, 11.234], [7.505, 3.329, 14.135], [0.256, 6.779, 8.817], [5.096, 1.387, 11.741], [7.829, 7.612, 11.582], [2.973, 2.084, 6.899], [9.517, 7.656, 9.497], [0.846, 8.879, 5.253], [9.724, 3.908, 13.765], [8.918, 4.305, 6.242], [7.003, 1.801, 13.982], [3.401, 0.242, 23.683], [10.021, 7.24, 22.22], [5.887, 1.99, 21.92], [8.252, 5.478, 19.636], [5.885, 5.49, 21.927], [7.21, 7.295, 19.856], [7.136, 1.213, 15.482], [7.188, 3.622, 19.637], [6.916, 5.58, 18.078], [6.998, 8.999, 17.977], [0.636, 8.988, 21.927], [8.741, 4.476, 15.861], [0.633, 5.491, 21.933], [0.372, 7.135, 18.119], [1.699, 8.18, 16.941], [2.108, 1.991, 23.312], [5.608, 0.136, 18.34], [8.649, 3.739, 23.688], [8.61, 1.996, 21.724], [5.694, 7.396, 16.134], [9.737, 0.285, 20.046], [3.363, 1.997, 21.728], [7.172, 0.199, 19.889], [10.02, 3.74, 22.217], [3.147, 2.0, 19.61], [4.356, 5.526, 18.017], [0.546, 3.688, 18.586], [8.302, 1.888, 19.598], [5.886, 8.989, 21.924], [9.732, 7.084, 19.904], [9.712, 3.783, 20.118], [3.361, 8.988, 21.731], [3.399, 3.74, 23.686], [8.607, 5.489, 21.731], [2.107, 5.489, 23.316], [3.146, 8.92, 19.709], [4.745, 0.241, 16.501], [8.355, 9.018, 19.587], [2.107, 8.988, 23.315], [0.417, 0.432, 18.212], [8.65, 0.243, 23.678], [8.648, 7.24, 23.69], [7.356, 8.988, 23.312], [1.964, 3.762, 20.002], [10.024, 0.24, 22.211], [6.208, 3.739, 23.738], [3.358, 5.489, 21.73], [7.358, 1.991, 23.308], [3.398, 7.239, 23.685], [4.774, 0.241, 22.213], [6.21, 0.242, 23.738], [0.958, 3.738, 23.744], [3.057, 5.519, 19.604], [7.356, 5.489, 23.315], [1.562, 5.38, 18.03], [5.652, 3.924, 18.289], [0.961, 0.241, 23.738], [0.958, 7.242, 23.747], [6.208, 7.24, 23.74], [4.447, 3.87, 20.069], [4.431, 0.205, 20.095], [1.973, 0.039, 19.435], [4.77, 3.74, 22.212], [8.61, 8.986, 21.73], [4.489, 7.152, 20.078], [1.915, 7.344, 19.572], [0.636, 1.992, 21.924], [4.771, 7.238, 22.214], [7.178, 1.452, 17.79], [5.798, 7.288, 18.292], [9.74, 6.715, 16.301], [1.738, 2.128, 18.093], [5.184, 9.274, 14.703], [4.664, 2.055, 18.368], [8.637, 3.918, 14.616], [1.877, 9.371, 16.249], [4.295, 9.873, 15.598], [6.845, 2.008, 16.565], [8.502, 8.775, 15.987], [6.241, 3.202, 16.52], [0.993, 10.38, 16.386], [3.414, 6.843, 16.244], [0.324, 5.627, 12.32], [5.922, 8.194, 15.057], [9.284, 5.485, 16.591], [2.994, 9.443, 15.453], [4.412, 8.877, 18.215], [9.53, 5.169, 17.968], [9.711, 2.08, 18.109], [9.856, 9.042, 18.145]]}, "structure_after_r2SCAN": {"cell_angstrom": [10.5, 10.5, 29.0], "elements": "Si Si O O Si O O Si O Si Si Si O O O O Si Si O O O O Si O O O O O Si O Si O O O O O Si O Si O Si O O O O O O O O O Si O Si Si Si Si O Si O O O O O Si Si O O O O O O Si O Hf O Hf O O O O O O O O O Hf O Hf Hf O O O O O O Hf Hf O Hf Hf O O O O O O Hf Hf O Hf Hf Hf O O Hf O Hf O O Hf O Hf O O Hf Hf O Hf O O O O O O Hf O O O O Hf O Hf O O O O B B B B Ag O O Ag O B B O O O O O", "tags": "011000010001101000101101010110100101011010111000000101110001111011010101222121111121211212211212111121122221112122212222222212112221112211221111111111111111111111", "positions_angstrom": [[4.136, 7.156, 6.452], [7.624, 0.435, 11.488], [7.844, 1.939, 10.903], [8.192, 3.64, 8.77], [0.783, 10.255, 6.104], [3.46, 0.611, 9.136], [5.888, 6.121, 8.67], [4.05, 6.393, 11.7], [10.328, 5.417, 8.049], [1.398, 2.364, 6.597], [1.23, 7.497, 6.023], [6.955, 6.831, 12.978], [8.634, 9.778, 10.983], [1.045, 3.868, 6.173], [2.563, 2.829, 10.148], [9.166, 0.664, 8.969], [3.33, 0.616, 7.528], [4.938, 7.411, 9.067], [5.429, 6.342, 12.59], [4.761, 0.127, 6.989], [5.405, 1.692, 13.209], [8.061, 5.723, 13.415], [5.347, 4.935, 7.648], [3.44, 0.828, 11.676], [4.253, 4.158, 8.558], [6.65, 7.624, 14.381], [7.31, 9.97, 7.205], [1.239, 6.469, 10.072], [9.088, 8.224, 11.006], [4.71, 5.647, 6.333], [8.62, 3.212, 10.277], [0.608, 2.029, 7.978], [0.932, 1.259, 5.468], [1.093, 0.619, 10.227], [3.703, 7.352, 8.011], [3.852, 4.933, 11.064], [5.804, 9.42, 7.273], [5.074, 2.646, 10.699], [9.254, 4.898, 12.664], [8.168, 1.87, 6.823], [0.02, 1.475, 9.364], [9.794, 10.191, 6.7], [7.767, 0.516, 13.104], [6.038, 0.193, 11.16], [2.566, 6.814, 12.305], [0.265, 6.257, 5.58], [1.03, 7.616, 7.652], [5.348, 8.243, 6.205], [2.071, 10.156, 7.122], [5.714, 8.797, 8.777], [7.937, 3.423, 7.197], [10.167, 2.758, 10.257], [8.584, 0.428, 7.447], [2.596, 1.208, 10.353], [3.958, 3.668, 10.086], [1.046, 6.758, 11.671], [6.418, 3.913, 7.02], [10.377, 4.962, 6.486], [2.784, 7.264, 5.595], [4.388, 7.474, 10.556], [0.018, 8.042, 11.815], [8.544, 4.475, 11.264], [7.464, 2.917, 14.191], [0.256, 6.779, 8.817], [4.995, 1.332, 11.689], [7.765, 7.554, 11.741], [2.973, 2.084, 6.899], [9.462, 7.579, 9.518], [0.846, 8.879, 5.253], [9.607, 3.749, 13.743], [8.918, 4.305, 6.242], [6.803, 1.465, 14.011], [2.616, -0.426, 23.745], [9.236, 6.571, 22.281], [5.102, 1.322, 21.981], [7.514, 4.815, 19.697], [5.1, 4.821, 21.988], [6.486, 6.633, 19.908], [6.698, 0.756, 15.455], [6.443, 2.96, 19.682], [6.214, 4.902, 18.137], [6.327, 8.361, 18.059], [-0.149, 8.32, 21.989], [8.701, 3.849, 15.952], [-0.152, 4.822, 21.994], [-0.253, 6.554, 18.425], [1.266, 7.825, 17.684], [1.323, 1.322, 23.373], [4.91, -0.506, 18.376], [7.865, 3.07, 23.75], [7.825, 1.327, 21.785], [5.215, 6.784, 16.171], [8.984, -0.379, 20.104], [2.578, 1.329, 21.789], [6.422, -0.424, 19.94], [9.236, 3.072, 22.278], [2.428, 1.329, 19.665], [3.652, 4.869, 18.037], [-0.158, 3.051, 18.664], [7.568, 1.245, 19.649], [5.101, 8.321, 21.986], [8.985, 6.481, 20.052], [8.959, 3.13, 20.162], [2.577, 8.32, 21.792], [2.614, 3.071, 23.747], [7.823, 4.82, 21.793], [1.322, 4.82, 23.378], [2.398, 8.239, 19.694], [4.142, -0.499, 16.468], [7.616, 8.382, 19.666], [1.322, 8.32, 23.376], [-0.274, -0.216, 18.326], [7.865, -0.426, 23.74], [7.863, 6.571, 23.751], [6.571, 8.32, 23.374], [1.22, 3.084, 20.083], [9.239, -0.428, 22.272], [5.423, 3.07, 23.799], [2.573, 4.82, 21.791], [6.573, 1.322, 23.37], [2.613, 6.57, 23.746], [3.989, -0.428, 22.275], [5.426, -0.427, 23.799], [0.173, 3.07, 23.805], [2.364, 4.844, 19.682], [6.571, 4.82, 23.376], [0.891, 4.762, 18.156], [4.933, 3.258, 18.308], [0.176, -0.428, 23.799], [0.173, 6.573, 23.809], [5.423, 6.572, 23.802], [3.716, 3.192, 20.103], [3.688, -0.459, 20.126], [1.234, -0.562, 19.601], [3.985, 3.071, 22.274], [7.825, 8.318, 21.791], [3.759, 6.487, 20.108], [1.184, 6.606, 19.905], [-0.149, 1.323, 21.986], [3.986, 6.569, 22.275], [6.476, 0.825, 17.793], [5.137, 6.64, 18.33], [9.529, 6.132, 16.404], [1.025, 1.481, 18.156], [4.48, 8.492, 14.671], [3.928, 1.389, 18.369], [8.591, 3.506, 14.633], [1.335, 8.733, 16.6], [3.664, 9.074, 15.644], [6.243, 1.434, 16.564], [8.068, 8.131, 16.145], [5.597, 2.607, 16.519], [0.42, 9.7, 16.507], [2.761, 6.165, 16.29], [0.186, 5.582, 12.375], [5.413, 7.602, 15.115], [8.995, 4.943, 16.7], [2.372, 8.53, 15.698], [3.788, 8.234, 18.294], [8.879, 4.689, 18.1], [9.014, 1.418, 18.197], [9.147, 8.389, 18.235]]}, "run_times": ["melt and quench of 2 cells with the learned potential PET-MAD, 64 runs (162 atoms): 2,825 to 5,617 s each on 4 vCPUs (AMD EPYC, Intel Xeon).", "r²SCAN relaxation, 127 runs (162 atoms): 125 to 1,172 s each on 16 vCPUs (AMD EPYC, Intel Xeon).", "HSE06 single point, 4 runs (162 atoms): 470 to 717 s each on 16 vCPUs (AMD EPYC, Intel Xeon)."]}